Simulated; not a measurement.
{"formula": "Tb", "space_group": "P6_3/mmc", "property": "relaxed structure and ground state", "method": {"name": "AM05", "program": "VASP 6.6.1", "in_general": "The crystal is relaxed with density functional theory in VASP, a plane-wave PAW code, using AM05, a GGA functional, with spin. DFT starts from a learned potential's guess (PET-MAD or PET-OMat) where that lies near the starting structure, and from the starting structure too where the guess goes far. A few collinear magnetic orders are tried wherever a moment survives, and the relaxation keeps the starting symmetry unless such an order lowers it. All this is at 0 K, for perfectly ordered crystals, without zero-point energy, spin–orbit coupling, a Hubbard U or long-range dispersion forces. VASP gives the energies, forces and stresses, and our own optimiser moves the atoms and the cell, with the stress corrected for the finite cutoff.", "caveats": ["Holding 4f in the core can leave false steps in formation energy against La and Lu, which keep it in the valence. We haven't measured them in AM05. A frozen 4f shell overstates the lanthanides' contraction. In our r²SCAN tests against measured cells, insulators' volumes were typically 2% too large with Pr or Nd and 1 to 2% too small with Dy to Tm, against 0.5% too large with Y, La or Lu.", "Our PAW files hold the 4f electrons of Tb in the core, as those of a trivalent ion, so its 4f moments and levels are left out unless a method treats that shell by name."]}, "notes": ["Tb is calculated as trivalent, with its 4f electrons held in the core, so their moment and levels are left out.", "Holding 4f in the core can leave false steps in formation energy against La and Lu, which keep it in the valence. We haven't measured them in AM05. A frozen 4f shell overstates the lanthanides' contraction. In our r²SCAN tests against measured cells, insulators' volumes were typically 2% too large with Pr or Nd and 1 to 2% too small with Dy to Tm, against 0.5% too large with Y, La or Lu."], "structure": {"cell": {"a": 3.568, "c": 5.59}, "sites": [["Tb", "2c", "1/3", "2/3", 0.25]], "relaxed_in": "AM05", "starting_structure": "a measured one from the Crystallography Open Database", "before_relaxation": {"space_group": "P6_3/mmc", "cell": {"a": 3.601, "c": 5.694}, "sites": [["Tb", "2c", "1/3", "2/3", 0.25]]}}, "values": {"volume_Å3_per_atom": 30.81, "density_g_per_cm3": 8.57, "formation_energy_eV_per_atom": 0.0, "band_gap_eV": 0.0, "magnetic_order_without_4f_moments": "none"}, "measured": ["Measured at an unlisted temperature: a = 3.601 Å and c = 5.694 Å (Spedding et al., Acta Crystallographica, 1956; COD 9010992). The relaxed volume is 3.6% smaller."], "notes_on_the_results": {"notes": ["Relaxed Tb: space group P6_3/mmc, 2 atoms in the primitive cell, 30.81 Å³ per atom, 8.57 g/cm³", "Neighbours: Tb has 12 Tb (6 at 3.47 and 6 at 3.57 Å) [anticuboctahedron].", "Formation energy: 0.000 eV per atom, from hcp Tb (space group P6_3/mmc).", "Magnetism: no moments. No lower state came from starting with parallel or opposed spins. Tb's 4f moment is left out, since its 4f electrons are held in the core.", "Band gap (AM05): none, so it is a metal. The density of states at the Fermi level, averaged over about 0.1 eV, is 1.81 per eV per atom."]}, "run_times": {"this_calculation": ["VASP, AM05 single point, 7 runs (light settings): from 6 s (2 atoms, 847 k-points) to 33 s (4 atoms, 378 k-points, spin-polarised) on 16 vCPUs, summing to 1.9 min.", "The learned potential PET-OMat, finite-difference Hessian to precondition DFT's relaxation, 2 runs (2 atoms): 12 to 14 s each on 4 vCPUs (Intel Xeon).", "VASP, AM05 relaxation, 2 runs (2 atoms): 27 s (2,250 k-points, 3 steps) and 32 s (847 k-points, 4 steps) on 16 vCPUs.", "VASP, AM05 single point with band energies (2 atoms, 847 k-points, bands at 174 k-points): 17 s on 16 vCPUs (AMD EPYC).", "Together these used 52 vCPU-minutes."]}}